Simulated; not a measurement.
{"formula": "BaH2", "space_group": "Pnma", "property": "relaxed structure and ground state", "method": {"name": "optB88-vdW", "program": "VASP 6.6.1", "in_general": "The crystal is relaxed with density functional theory in VASP, a plane-wave PAW code, using optB88-vdW, a nonlocal van der Waals functional, with spin. DFT starts from a learned potential's guess (PET-MAD or PET-OMat) where that lies near the starting structure, and from the starting structure too where the guess goes far. A few collinear magnetic orders are tried wherever a moment survives, and the relaxation keeps the starting symmetry unless such an order lowers it. All this is at 0 K, for perfectly ordered crystals, without zero-point energy, spin–orbit coupling or a Hubbard U. VASP gives the energies, forces and stresses, and our own optimiser moves the atoms and the cell, with the stress corrected for the finite cutoff."}, "values": {"volume_Å3_per_atom": 18.2, "density_g_per_cm3": 4.24, "formation_energy_eV_per_atom": -0.637, "band_gap_eV": 2.96, "least_direct_gap_eV": 3.48, "magnetic_order": "none"}, "structure": {"cell": {"a": 6.76, "b": 4.12, "c": 7.84}, "sites": [["Ba", "4c", 0.2403, 0.25, 0.1135], ["H", "4c", 0.3545, 0.25, 0.4289], ["H", "4c", 0.4716, 0.25, 0.8204]], "relaxed_in": "optB88-vdW", "starting_structure": "a measured one from the Crystallography Open Database", "before_relaxation": {"space_group": "Pnma", "cell": {"a": 6.792, "b": 4.168, "c": 7.858}, "sites": [["Ba", "4c", 0.2397, 0.25, 0.1114], ["H", "4c", 0.354, 0.25, 0.4135], ["H", "4c", 0.457, 0.25, 0.826]]}}, "measured": ["Measured at an unlisted temperature: a = 6.792 Å, b = 4.168 Å and c = 7.858 Å (Zeitschrift für Kristallographie 209, 458, 1994; COD 8103886). The relaxed volume is 1.8% smaller. In the measured cell, the relaxed fractional coordinates put every atom but H within 0.02 Å of its measured place, and every H within 0.13 Å. A measured place of H is often rough, above all where it was found with X-rays, which hardly see H and put it too near the atom that it is bonded to."], "notes_on_the_results": {"notes": ["Relaxed BaH₂: space group Pnma, 12 atoms in the primitive cell, 18.20 Å³ per atom, 4.24 g/cm³", "Neighbours: Ba has 9 H at 2.59 to 2.99 Å. H1 has 4 Ba (1 at 2.59, 2 at 2.60 and 1 at 2.63 Å). H2 has 5 Ba (1 at 2.78, 2 at 2.88 and 2 at 2.99 Å).", "Formation energy: −0.637 eV per atom, from bcc Ba (space group Im-3m) and H₂ molecules.", "Magnetism: no moments survive from a start with parallel spins.", "Band gap (optB88-vdW): 2.96 eV, indirect, from a point near k = (0.3, 0, 0) to a point near k = (0.4, 0.33, 0). The least direct gap is 3.48 eV, at a point near k = (0.4, 0.33, 0). Here k is in the reciprocal axes of the conventional cell."]}, "run_times": {"this_calculation": ["VASP, optB88-vdW single point, 2 runs (12 atoms): 44 s (24 k-points, spin-polarised, light settings) and 76 s (90 k-points) on 16 vCPUs (AMD EPYC).", "The learned potential PET-OMat, finite-difference Hessian to precondition DFT's relaxation (12 atoms): 9 s on 4 vCPUs (AMD EPYC).", "VASP, optB88-vdW relaxation (12 atoms, 24 k-points, 3 steps): 55 s on 16 vCPUs (Intel Xeon).", "VASP, optB88-vdW single point with band energies (12 atoms, 54 k-points, bands at 136 k-points): 2.0 min on 16 vCPUs (AMD EPYC).", "Together these used 80 vCPU-minutes."]}}